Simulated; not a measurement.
{"formula": "Sr2CrN3", "space_group": "P-1", "property": "infrared spectrum", "method": {"name": "r²SCAN, from the harmonic vibrations at Γ and the Born charges", "program": "dft", "known_error": "In our tests of r²SCAN on 200 measured infrared and Raman lines of 41 crystals, half of the frequencies were within 1.6% and nine in ten within 7%, soft ones worst, but no intensity was compared with a measurement."}, "notes": ["By symmetry, the optical modes are 18Ag, seen in Raman spectra alone; and 15Au, seen in infrared spectra alone.", "The lines are at their harmonic, transverse frequencies. Stability away from Γ wasn't calculated. Intensities are areas, averaged over directions and for a mole of the formula as it's written. A relative one has the largest as 100, and is null where symmetry forbids the line. Only the main shares of the kinetic energy are given. A line with no motion named may still stretch bonds."], "values": {"infrared_active_lines": 15, "strongest_line_cm-1": 768, "its_intensity_km_per_mol": 1807, "total_intensity_km_per_mol": 5306, "highest_polar_longitudinal_frequency_cm-1": 900, "lines": [{"frequency_cm-1": 98, "symmetry": "Ag", "relative_intensity": null, "raman_active": true, "kinetic_energy": "Sr 90%"}, {"frequency_cm-1": 119, "symmetry": "Au", "relative_intensity": 4, "raman_active": false, "kinetic_energy": "Sr 83%"}, {"frequency_cm-1": 120, "symmetry": "Ag", "relative_intensity": null, "raman_active": true, "kinetic_energy": "Sr 99%"}, {"frequency_cm-1": 122, "symmetry": "Au", "relative_intensity": 2, "raman_active": false, "kinetic_energy": "Sr 95%"}, {"frequency_cm-1": 126, "symmetry": "Ag", "relative_intensity": null, "raman_active": true, "kinetic_energy": "Sr 96%"}, {"frequency_cm-1": 144, "symmetry": "Ag", "relative_intensity": null, "raman_active": true, "kinetic_energy": "Sr 99%"}, {"frequency_cm-1": 161, "symmetry": "Ag", "relative_intensity": null, "raman_active": true, "kinetic_energy": "Sr 88%"}, {"frequency_cm-1": 161, "symmetry": "Au", "relative_intensity": 1, "raman_active": false, "kinetic_energy": "Sr 90%"}, {"frequency_cm-1": 170, "symmetry": "Au", "relative_intensity": 22, "raman_active": false, "kinetic_energy": "Sr 47%, N 30%, Cr 24%"}, {"frequency_cm-1": 175, "symmetry": "Ag", "relative_intensity": null, "raman_active": true, "kinetic_energy": "N 56%, Sr 40%", "motion": "turns Cr₂N₆ groups"}, {"frequency_cm-1": 177, "symmetry": "Ag", "relative_intensity": null, "raman_active": true, "kinetic_energy": "Sr 78%, N 20%"}, {"frequency_cm-1": 183, "symmetry": "Au", "relative_intensity": 23, "raman_active": false, "kinetic_energy": "N 36%, Sr 33%, Cr 31%", "motion": "shifts Cr₂N₆ groups"}, {"frequency_cm-1": 201, "symmetry": "Au", "relative_intensity": 20, "raman_active": false, "kinetic_energy": "Sr 49%, Cr 27%, N 25%"}, {"frequency_cm-1": 205, "symmetry": "Ag", "relative_intensity": null, "raman_active": true, "kinetic_energy": "N 55%, Cr 39%", "motion": "turns Cr₂N₆ groups"}, {"frequency_cm-1": 242, "symmetry": "Ag", "relative_intensity": null, "raman_active": true, "kinetic_energy": "N 55%, Cr 43%", "motion": "turns Cr₂N₆ groups"}, {"frequency_cm-1": 273, "symmetry": "Au", "relative_intensity": 3, "raman_active": false, "kinetic_energy": "N 91%", "motion": "bends Cr₂N₆ groups"}, {"frequency_cm-1": 301, "symmetry": "Au", "relative_intensity": 0, "raman_active": false, "kinetic_energy": "N 98%", "motion": "bends Cr₂N₆ groups"}, {"frequency_cm-1": 319, "symmetry": "Ag", "relative_intensity": null, "raman_active": true, "kinetic_energy": "N 56%, Cr 43%", "motion": "bends Cr₂N₆ groups"}, {"frequency_cm-1": 322, "symmetry": "Au", "relative_intensity": 1, "raman_active": false, "kinetic_energy": "N 79%, Cr 20%", "motion": "bends Cr₂N₆ groups"}, {"frequency_cm-1": 365, "symmetry": "Ag", "relative_intensity": null, "raman_active": true, "kinetic_energy": "N 79%, Cr 20%", "motion": "bends Cr₂N₆ groups"}, {"frequency_cm-1": 407, "symmetry": "Ag", "relative_intensity": null, "raman_active": true, "kinetic_energy": "N 82%, Cr 17%", "motion": "bends Cr₂N₆ groups"}, {"frequency_cm-1": 410, "symmetry": "Au", "relative_intensity": 2, "raman_active": false, "kinetic_energy": "N 86%", "motion": "bends Cr₂N₆ groups"}, {"frequency_cm-1": 429, "symmetry": "Ag", "relative_intensity": null, "raman_active": true, "kinetic_energy": "N 82%, Cr 18%", "motion": "bends Cr₂N₆ groups"}, {"frequency_cm-1": 452, "symmetry": "Au", "relative_intensity": 10, "raman_active": false, "kinetic_energy": "N 75%, Cr 25%", "motion": "bends Cr₂N₆ groups"}, {"frequency_cm-1": 489, "symmetry": "Ag", "relative_intensity": null, "raman_active": true, "kinetic_energy": "N 72%, Cr 27%", "motion": "bends Cr₂N₆ groups"}, {"frequency_cm-1": 492, "symmetry": "Au", "relative_intensity": 5, "raman_active": false, "kinetic_energy": "N 87%", "motion": "stretches Cr–N"}, {"frequency_cm-1": 576, "symmetry": "Ag", "relative_intensity": null, "raman_active": true, "kinetic_energy": "N 76%, Cr 24%", "motion": "stretches Cr–N antisymmetrically"}, {"frequency_cm-1": 734, "symmetry": "Ag", "relative_intensity": null, "raman_active": true, "kinetic_energy": "N 84%, Cr 16%", "motion": "stretches Cr–N symmetrically"}, {"frequency_cm-1": 750, "symmetry": "Au", "relative_intensity": 22, "raman_active": false, "kinetic_energy": "N 72%, Cr 28%", "motion": "stretches Cr–N"}, {"frequency_cm-1": 768, "symmetry": "Au", "relative_intensity": 100, "raman_active": false, "kinetic_energy": "N 77%, Cr 23%", "motion": "stretches Cr–N"}, {"frequency_cm-1": 781, "symmetry": "Ag", "relative_intensity": null, "raman_active": true, "kinetic_energy": "N 71%, Cr 29%", "motion": "stretches Cr–N antisymmetrically"}, {"frequency_cm-1": 818, "symmetry": "Au", "relative_intensity": 76, "raman_active": false, "kinetic_energy": "N 84%, Cr 16%", "motion": "stretches Cr–N"}, {"frequency_cm-1": 880, "symmetry": "Ag", "relative_intensity": null, "raman_active": true, "kinetic_energy": "N 87%", "motion": "stretches Cr–N symmetrically"}]}, "structure": {"cell": {"a": 5.716, "b": 5.952, "c": 6.644, "alpha": 72.94, "beta": 67.99, "gamma": 64.38}, "sites": [["Sr", "2i", 0.0839, 0.1851, 0.1699], ["Sr", "2i", 0.3416, 0.557, 0.3032], ["Cr", "2i", 0.3617, 0.0575, 0.6819], ["N", "2i", 0.1327, 0.3542, 0.7372], ["N", "2i", 0.3089, 0.9163, 0.4923], ["N", "2i", 0.4003, 0.8377, 0.909]], "relaxed_in": "r²SCAN", "starting_structure": "a measured one from the Crystallography Open Database"}, "ground_state": {"method": "r²SCAN", "program": "dft", "energy_above_hull_meV_per_atom": 0, "magnetic_order": "none"}, "notes_on_the_results": {"notes": ["The Born charges, as means over directions and each element's atoms, are 2.62 for Sr, 1.77 for Cr and −2.34 for N.", "The remaining notes are on the crystal's structure and ground state.", "At its size, the gap in r²SCAN is typically 20 to 40% too narrow, by our tests, and can be under half the real one."]}, "run_times": {"this_property": ["r²SCAN DFPT Γ-point phonons, permittivity and Born charges with their ground state (12 atoms, 120 k-points, 120-point k-mesh for the density and further k-points of its own for the field's response): 59 s on 16 vCPUs (AMD EPYC)."]}}